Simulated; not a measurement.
{"formula": "CaPd3", "space_group": "R-3m", "property": "plasma frequency and Fermi velocity", "method": {"name": "r²SCAN", "program": "Our DFT code and BoltzTraP2 26.3.1", "known_error": "In our tests on 28 metals, its plasma frequencies missed the measured ones by 13% in the median and were mostly too high, most of all in the magnets Fe and FeSn, at 1.7 and 2.6 times the measured."}, "notes": ["BoltzTraP2 interpolated the bands from 5538 irreducible k-points. The sums over the Fermi surface are at 300 K, without spin–orbit coupling. The plasma frequency is Drude's, unscreened. All electrons are taken to have one mean free path λ, which isn't calculated. Correlations that make electrons heavier are left out."], "values": {"plasma_frequency_eV": 3.18, "rms_fermi_velocity_1e5_m_per_s": 2.93, "resistivity_times_mean_free_path_1e-16_ohm_m2": 17.3, "lowest_plasma_frequency_eV": 2.53, "highest_plasma_frequency_eV": 3.46, "resistivity_times_mean_free_path_along_best_axis_1e-16_ohm_m2": 14.7, "resistivity_times_mean_free_path_along_worst_axis_1e-16_ohm_m2": 26.5}, "structure": {"cell": {"a": 5.342, "c": 26.626}, "sites": [["Ca", "3a", 0, 0, 0], ["Ca", "6c", 0, 0, 0.1399], ["Pd", "3b", 0, 0, 0.5], ["Pd", "6c", 0, 0, 0.3328], ["Pd", "18h", 0.1656, 0.8344, 0.2489]], "relaxed_in": "r²SCAN", "starting_structure": "a calculated one from the Open Quantum Materials Database"}, "ground_state": {"method": "r²SCAN", "program": "our DFT code", "energy_above_hull_meV_per_atom": 0, "magnetic_order": "none"}, "repeats": [{"of": "a sum over the Fermi surface", "report": ["Fermi surface at 300 K, on the structure that our DFT code relaxed, by BoltzTraP2 on VASP's bands in r²SCAN without spin–orbit coupling.", "The plasma frequency is 3.41 eV in the ab plane and 2.53 along c, with a root mean square of 3.14. The root-mean-square velocity is 2.89 × 10⁵ m/s. On its own k-mesh and at 300 K, this sum has 0.83 states per eV and atom at the Fermi level.", "With one mean free path for all electrons, the resistivity times that path is 14.7 × 10⁻¹⁶ Ω m² in the ab plane and 26.5 along c, with a harmonic mean of 17.3.", "Each run chooses its own uniform k-mesh, which here has 19,652 points, so part of any difference from another run may be the mesh's."], "run_times": {"this_calculation": ["BoltzTraP2, band interpolation and Boltzmann transport, 5 runs (12 atoms, 7 bands): from 4 s (48 irreducible k-points) to 22 s (1,794 irreducible k-points) on 4 vCPUs (AMD EPYC), summing to 42 s."]}}], "notes_on_the_results": {"notes": ["The plasma frequency is 3.46 eV in the ab plane and 2.53 along c, with a root mean square of 3.18. On their own k-mesh, these sums have 0.83 states per eV and atom at the Fermi level.", "The resistivity times λ is 14.7 × 10⁻¹⁶ Ω m² in the ab plane and 26.5 along c, with a harmonic mean of 17.3."]}, "run_times": {"this_property": ["Our DFT code, r²SCAN single point with band energies (12 atoms, 242 k-points, bands at 48 k-points): 22 s on 4 vCPUs (AMD EPYC).", "Our DFT code, r²SCAN single point with band energies, 18 runs (12 atoms, 242 k-points): from 11 s (bands at 98 k-points) to 63 s (bands at 791 k-points) on 16 vCPUs (AMD EPYC), summing to 10 min.", "BoltzTraP2, band interpolation and Boltzmann transport, 5 runs (12 atoms): from 4 s (7 bands, 48 irreducible k-points) to 27 s (8 bands, 1,794 irreducible k-points) on 4 vCPUs (AMD EPYC), summing to 47 s.", "BoltzTraP2, band interpolation and Boltzmann transport (12 atoms, 8 bands, 5,538 irreducible k-points): 2.1 min on 32 vCPUs (AMD EPYC).", "Together these used 4.0 vCPU-hours."]}}